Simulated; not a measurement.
{"formula": "Sr2Rh5Sn4", "space_group": "Fmmm", "property": "Mössbauer parameters", "of": {"nucleus": "119Sn"}, "method": {"name": "r²SCAN", "program": "dft", "known_error": "In our tests its isomer shifts missed 27 measured ones by 0.12 mm/s on average, and its splittings were typically a quarter off, and too large for tin(II)."}, "notes": ["The parameters are for atoms at rest. Velocities are for the γ ray of 23.87 keV. The splitting has the sign of eQVzz, for the excited level's tabulated quadrupole moment Q of −132 mb (Stone, IAEA, INDC(NDS)-0833, 2021).", "The isomer shift is against CaSnO₃ or SnO₂, from the density at the nucleus by a straight line that is fitted to the measured shifts of 27 sites. How well it ranks similar crystals hasn't been tested.", "Spin–orbit coupling is left out, which can move the gradients at and beside Sn. In our tests it moved some heavy elements' by next to nothing, and Bi's in Bi₂Se₃ by over half."], "structure": {"cell": {"a": 6.014, "b": 10.368, "c": 15.543}, "sites": [["Sr", "8i", 0, 0, 0.3762], ["Rh", "4a", 0, 0, 0], ["Rh", "8e", 0.25, 0.25, 0], ["Rh", "8f", 0.25, 0.25, 0.25], ["Sn", "16m", 0, 0.162, 0.1282]], "relaxed_in": "r²SCAN", "starting_structure": "a calculated one from the Alexandria database"}, "values": {"sites": {"Sn": {"isomer_shift_mm_per_s": 1.76, "quadrupole_splitting_mm_per_s": 1.58, "Vzz_1e21_V_per_m2": -17.9, "asymmetry": 0.62, "Vzz_axis": "at 36° to its shortest bond (to Rh)"}}}, "ground_state": {"method": "r²SCAN", "program": "dft", "energy_above_hull_meV_per_atom": 32, "magnetic_order": "none"}, "notes_on_the_results": {"notes": ["By Löwdin's projections, Sn's valence shell holds 1.32 s and 2.68 p electrons, of which the p orbital along the axis of Vzz holds 0.97 electrons, and the two across it 0.86 each on average. These counts move charge from anions to cations, so they compare only between sites with like neighbours, and to about 0.03 electron. In our tests an imbalance of under 0.2 electron followed the gradient poorly. In a few test crystals an s electron was worth about +3.6 mm/s of shift, and a p electron −0.4."]}, "run_times": {"this_property": ["r²SCAN single point with electric field gradients (11 atoms, 768 k-points): 16 s on 16 vCPUs (AMD EPYC).", "r²SCAN single point with electric field gradients (11 atoms, 384 k-points): 23 s on 4 vCPUs (AMD EPYC).", "r²SCAN single point (11 atoms, 384 k-points): 43 s on 4 vCPUs (AMD EPYC).", "Together these used 8.7 vCPU-minutes."]}}